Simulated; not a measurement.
{"formula": "Ag3SbSe4", "space_group": "I-42m", "property": "quasiparticle band gap", "method": {"name": "G₀W₀ from HSE06 with the DFT code's correction for the incomplete basis, without phonons or spin–orbit coupling", "program": "The DFT code, with the basis correction from", "known_error": "In our tests on 27 compounds of Ag, G₀W₀ from HSE06 with the basis correction and the self-energy's diagonal alone missed 14 measured band gaps by 0.3 eV on average (by 11% in the median) and by 0.8 at worst, and was too wide in 13 and too narrow in 1. It lay from 0.01 eV above to 1.25 eV above the 13 measured optical gaps, which excitons can lower, and differed from them by 20% in the median. Spin–orbit coupling was included in 1 of those tests."}, "notes": ["Spin–orbit coupling on Sb can narrow the gap by tenths of an eV or more where its p or d states form a band edge, above all a degenerate one.", "The remaining notes are on the crystal's structure and ground state.", "r²SCAN+rVV10 puts Cu's and Ag's filled d levels too high, so such a compound's gap is typically 0.6 to 1.1 eV too narrow, and can close."], "values": {"band_gap_eV": 0.79, "gap_type": "direct", "valence_top_at": "Γ", "conduction_bottom_at": "Γ", "least_direct_gap_eV": 0.79, "numerical_error_eV": 0.26, "quasiparticle_weight_at_valence_top": 0.72, "quasiparticle_weight_at_conduction_bottom": 0.74, "gap_between_the_same_states_in_HSE06_eV": 0.51, "gap_between_the_same_states_with_bare_exchange_eV": 5.6, "band_gap_with_spin_orbit_eV": null}, "structure": {"cell": {"a": 6.04, "c": 11.898}, "sites": [["Ag", "2a", 0, 0, 0], ["Ag", "4d", 0, 0.5, 0.25], ["Sb", "2b", 0, 0, 0.5], ["Se", "8i", 0.2414, 0.2414, 0.3765]], "relaxed_in": "r²SCAN+rVV10", "starting_structure": "a calculated one from the Alexandria database"}, "ground_state": {"method": "r²SCAN+rVV10", "program": "dft", "energy_above_hull_meV_per_atom": 52, "band_gap_eV": 0.0, "band_gap_with_spin_orbit_eV": 0.0, "magnetic_order": "none"}, "notes_on_the_results": {"notes": ["On 64 k-points, with the screening and the empty bands cut off at 100 eV, G₀W₀'s gap is an unconverged 0.54 eV between the final edge states. Extrapolating the mesh, from 32 and 64 points, changes that by +0.06 eV. The DFT code's own correction for the incomplete basis, taken from two further runs on that finer mesh, one without it and one with it and with the program's own choice of bands and screening cutoff, changes it by +0.19 eV. The numerical error is about ±0.26 eV, mostly from the basis. The basis's share of that error isn't measured for this crystal, but is taken as 40% of the correction, and at least 0.25 eV.", "The compact d levels of Ag converge very slowly with the basis in GW, so where they form a band edge, the gap rests on the DFT code's correction for that basis, and may be off by a few tenths of an eV.", "The gap with spin–orbit coupling isn't given. The coupling's effect is taken from r²SCAN's band edges, and without a hybrid the crystal has hardly any gap.", "As is usual, this G₀W₀ takes only the self-energy's diagonal, and linearises the quasiparticle equation. The weights Z are from the runs without the basis correction.", "The DFT code gives the quasiparticle levels and their correction for the basis, and our own scripts extrapolate them in k-points and interpolate them onto a denser mesh of k-points."]}, "run_times": {"this_property": ["G₀W₀@HSE06 quasiparticle energies with their ground state, 2 runs (8 atoms, 561 bands, 100 eV screening cutoff): 38 s (32 k-points) and 66 s (4×4×4 k-mesh) on 16 vCPUs (AMD EPYC).", "r²SCAN+rVV10 single point with band energies (8 atoms, 200 k-points, bands at 3 k-points): 13 s on 4 vCPUs (AMD EPYC).", "G₀W₀@HSE06 quasiparticle energies without the basis correction, with their ground state (8 atoms, 4×4×4 k-mesh, 561 bands, 100 eV screening cutoff): 11 min on 4 vCPUs (Intel Xeon).", "G₀W₀@HSE06 quasiparticle energies with the basis correction, with their ground state (8 atoms, 4×4×4 k-mesh, 357 bands, 100 eV screening cutoff): 7.2 min on 4 vCPUs (Intel Xeon).", "r²SCAN single point, 2 runs (8 atoms): 9 s (75 k-points) and 23 s (432 k-points) on 4 vCPUs (AMD EPYC).", "r²SCAN single point with band energies, 2 runs (8 atoms, 200 k-points): 16 s (bands at 20 k-points) and 41 s (bands at 112 k-points) on 4 vCPUs (AMD EPYC).", "r²SCAN single point with band energies (8 atoms, 200 k-points, bands at 301 k-points): 26 s on 16 vCPUs (AMD EPYC).", "Together these used 1.9 vCPU-hours."]}}